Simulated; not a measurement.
{"subject": "A step of wet etching: the Hf–N bond of Hf(OH)₃–NHHf(OH)₃, attacked in water by H₂O₂, keeping its O–O bond, with 3 further water molecules", "context": "The cluster is a free molecule that stands for one site of the oxidised surface of a nitride of Hf, with no lattice to hold it. A metal starts with at most four neighbours here, fewer than it has in many solids, and so may react far more easily than its film. Its levels include its uptake of water, which is taken to be fast, so they aren't like for like with a nonmetal's. It can take up only the case's own few waters, which it shares with any second metal, so it may still have too few. The etchant is met in peroxide baths. Clusters and etchants are crossed systematically, so this needn't be a workable etch, and one step's rate isn't a film's etch rate.", "cluster_smiles": "[OH][Hf]([OH])([OH])[NH:2][Hf:1]([OH])([OH])[OH]", "etchant_smiles": "[OH:3]O", "numbered_atoms": "1 is the centre, 2 leaves it, and 3 or an atom like it attacks. Protons on N, O, S and halogens are free to move, so the names are of the starting forms.", "total_charge": 0, "method": {"search": "A learned potential (OrbMol-v2), with a correction for the solvent that we fitted to DFT, searched at random for the complexes, intermediates and saddles, with protons passing directly or by way of the other molecules. It kept only paths on which the named etchant breaks the named bond, though a water may bind the centre too, and which leave the cluster's other bonds whole. So an attack by another of the molecules, on another bond or on a capping group may be faster. It also left out structures with a further bridge to a metal, which can be much lower. Most of that search ran on a quicker network that we taught to copy the potential, which then refined the lowest. A second search tried more of the waters on each metal, and other ways of sharing them and their protons, at the minima and saddles of the likelier paths, and a third did so again at those that then seemed to decide the barrier. DFT converged those that seemed clearly lower, and ωB97M-V chose among them. B3LYP-D4 binds each of a metal's ligands about 10 kJ/mol more weakly than ωB97M-V. That, and its liking for H₃O⁺, were then allowed for in choosing those forms, the paths and the side wells. All structures are closed shells, so no path by way of radicals, or of the solid's own electrons and holes, was searched.", "structures_and_vibrations": "B3LYP-D4 in PySCF, in a C-PCM continuum of water with SMD's radii (but at least 2 Å for metals), then converged the lowest candidates, followed each saddle downhill to both its ends by relaxations in short steps, and gave the vibrations, by differences of its forces. Its basis is def2-SVP on H to F, and def2-TZVP on heavier atoms without the main groups' f functions, with diffuse functions on N, chalcogens and halogens. Every structure, vibration and energy here is from DFT or beyond. ", "energies": "Final energies are single points by PySCF, in the def2-TZVPD basis with density fitting, in SMD's continuum of water at 25 °C, with SMD18's radii for Br and I and at least 2 Å for each metal. Elements past Kr have def2's scalar-relativistic core potentials, and there is no other relativity, no spin–orbit coupling and no counterpoise correction. The second continuum is C-PCM, with 1.2 times the van der Waals radii (1.32 Å for H, and at least 2.4 Å for metals) and no surface tensions. The values in a vacuum are on the same structures. There most ions with two or more negative charges don't bind their last electrons, which only the basis holds in. CCSD(T) is a composite estimate of its basis limit in a vacuum, with ωB97M-V's solvation energy added: Hartree–Fock in quadruple zeta, MP2's correlation extrapolated from triple and quadruple zeta (both by PySCF), and Psi4's DLPNO-CCSD(T) less its local MP2 in triple zeta, with its normal cut-offs, but for a tight one on pairs and looser ones on triples. The bases are jun-cc-pV(n+d)Z for H, B to F and Al to Cl, cc-pwCVnZ for the d block, and aug-cc-pwCVnZ less its highest diffuse shell for the heavier p block, with core potentials from Cu on. The d block's outer cores and the heavier p block's d shells are correlated, and other cores are frozen. On 14 small reactions of ours, the local approximation was 0.014 eV (0.6% of their mean size) from canonical CCSD(T) on average, and at most 0.04 eV (3%), and bound every complex a little too weakly.", "charges_and_bond_orders": "Charges, Wiberg's bond orders (both in intrinsic atomic orbitals) and frontier levels are ωB97M-V's in SMD. Atoms are numbered by their lines in that point's own structure, and angles are in degrees.", "free_energies": "A free energy adds to each method's energy the zero-point and thermal terms of a rigid rotor and harmonic oscillator, with Grimme's free-rotor entropy for soft modes, at 1 mol/L. Each state is the lowest arrangement that was found for it, with no symmetry number or entropy of conformers, so values are for one bond. Changes of conformer and of hydrogen bonds, the moves of protons away from an intermediate's centre or within the reactants' and products' complexes, and a metal's uptake of water are all taken to be fast.", "barriers_and_rates": "The barrier is the largest rise in free energy along the path, from the separate reactants, their complex, or any intermediate that is reached before that rise's top. B3LYP-D4, with estimated thermal terms, judges which minima off the path are so reached. But where such a minimum seemed deep enough to raise the barrier, and its way in lay within about 30 kJ/mol of that top, ωB97M-V at 25 °C settles it for all methods. Every method's barrier is along the path that is lowest by ωB97M-V, which needn't be its own lowest. Rates are Eyring's, with no tunnelling or recrossing. The continuum is that of pure water at 25 °C at every temperature, which is a rough stand-in for a hot or concentrated bath, and its own entropy is counted in the energy. Bringing molecules together costs a gas's entropy here, so a barrier from the separate reactants probably grows too fast with temperature, by roughly 15 kJ/mol in 100 K, and these rates give no reliable activation energy."}, "known_errors": "These calculations missed their check against measurements, in every method. On 31 measured rates of molecules in water, ωB97M-V's barriers are 13 kJ/mol (17%) off on average, which is over a hundredfold in rate. It orders 49 of 53 clearly different pairs of molecules' rates rightly, but its differences are about as far off as the measured ones are large. Against 19 etch rates of Si, Ge and their compounds, each taken as one site's barrier, it's 27 kJ/mol (30%) off, and orders only 16 of 21 clear pairs rightly, so it doesn't predict selectivities. Its 22 activation energies are 30 kJ/mol (51%) too low on average. No molecule tested an oxidation, fluoride's attack on Si, or any bond of Si or Ge but Si–O, and nothing tested HfO₂, ZrO₂, a low-k film or any III–V compound but AlN. For metals, ωB97M-V's barriers are 15 kJ/mol (29%) too low on average for eight exchanges on dissolved Al and Ga. Against nine etch rates of metals' oxides they are 44 (54%) too low, and order only 8 of 14 clear pairs rightly. In our own tests, three new searches in place of the one, with an earlier and less thorough way of following them up, moved 102 barriers by 4 kJ/mol (6%) on average, 13 of them by over 10, and by at most 26. Converging and vibrating the structures again in a triple-zeta basis on every atom moved 21 smaller cases' barriers by 1.2 kJ/mol (1.4%) on average, and by at most 4. The forces leave out the grid's response. Adding it, on a finer grid, moved 34 structures' free energies by 0.3 kJ/mol on average (0.4% of a typical barrier), and by at most 3.", "separate_reactants": {"about": "The zero of every level is the cluster alone at 1 mol/L, and the etchant together with its waters at 1 mol/L, each in the continuum. Its metal has taken up no more water there, so the other levels include any that it then binds.", "cluster": {"centre": "Hf6", "centre's_charge": 1.81, "centre's_neighbours": [{"atoms": "Hf6–N5", "group": "NH(Hf), which leaves", "length_ang": 2.059, "bond_order": 0.9, "charge": -1.08, "hydrogen_bonds_accepted": 0}, {"atoms": "Hf6–O7", "group": "OH", "length_ang": 1.986, "bond_order": 0.88, "charge": -0.89, "hydrogen_bonds_accepted": 0, "angle_from_the_leaving_atom": 102}, {"atoms": "Hf6–O8", "group": "OH", "length_ang": 2.0, "bond_order": 0.86, "charge": -0.87, "hydrogen_bonds_accepted": 0, "angle_from_the_leaving_atom": 110}, {"atoms": "Hf6–O9", "group": "OH", "length_ang": 2.008, "bond_order": 0.83, "charge": -0.89, "hydrogen_bonds_accepted": 0, "angle_from_the_leaving_atom": 111}], "highest_filled_eV": -9.522, "lowest_empty_eV": 0.523}, "etchant_with_its_waters": {"molecules": "H₂O₂ + 3 H₂O", "highest_filled_eV": -10.452}}, "mechanism": "binding first: the metal takes a new group, beside its waters or in place of one, and the bond breaks afterwards", "lowest_path_found": [{"point": "the reactants' complex", "molecules": "Hf₂H₁₃NO₉ + H₂O₂", "free_energy_at_25_C_kJ_per_mol": {"ωB97M-V": -160.0, "PBE0-D3(BJ)": -141.1, "r²SCAN-D4": -159.5, "LC-ωPBE-D3(BJ)": -163.9, "ωB97M-V in C-PCM": -189.0}, "energy_without_thermal_terms_by_ωB97M-V_kJ_per_mol": -238.0, "centre": "Hf6", "centre's_charge": 1.73, "centre's_neighbours": [{"atoms": "Hf6–N5", "group": "NH₂(Hf), which leaves", "length_ang": 2.327, "bond_order": 0.41, "charge": -0.98, "hydrogen_bonds_accepted": 0}, {"atoms": "Hf6–O7", "group": "OH", "length_ang": 2.003, "bond_order": 0.86, "charge": -0.86, "hydrogen_bonds_accepted": 0, "angle_from_the_leaving_atom": 93}, {"atoms": "Hf6–O8", "group": "OH", "length_ang": 2.014, "bond_order": 0.85, "charge": -0.86, "hydrogen_bonds_accepted": 0, "angle_from_the_leaving_atom": 164}, {"atoms": "Hf6–O9", "group": "OH₂", "length_ang": 2.308, "bond_order": 0.32, "charge": -0.73, "hydrogen_bonds_accepted": 0, "angle_from_the_leaving_atom": 83}, {"atoms": "Hf6–O12", "group": "OH", "length_ang": 2.042, "bond_order": 0.73, "charge": -0.84, "hydrogen_bonds_accepted": 1, "angle_from_the_leaving_atom": 88}, {"atoms": "Hf6–O14", "group": "OH₂", "length_ang": 2.245, "bond_order": 0.38, "charge": -0.72, "hydrogen_bonds_accepted": 0, "angle_from_the_leaving_atom": 80}]}, {"point": "saddle 1", "what": "Between the two ends of its descents, Hf6–O11 forms.", "unstable_mode_per_cm": "80i", "that_mode_mostly_changes": ["Hf6–O11"], "free_energy_at_25_C_kJ_per_mol": {"ωB97M-V": -141.8, "PBE0-D3(BJ)": -117.9, "r²SCAN-D4": -140.6, "LC-ωPBE-D3(BJ)": -143.1, "ωB97M-V in C-PCM": -171.8}, "energy_without_thermal_terms_by_ωB97M-V_kJ_per_mol": -225.3, "centre": "Hf6", "centre's_charge": 1.8, "centre's_neighbours": [{"atoms": "Hf6–N5", "group": "NH₂(Hf), which leaves", "length_ang": 2.2, "bond_order": 0.57, "charge": -0.99, "hydrogen_bonds_accepted": 0}, {"atoms": "Hf6–O7", "group": "OH", "length_ang": 2.019, "bond_order": 0.77, "charge": -0.84, "hydrogen_bonds_accepted": 1, "angle_from_the_leaving_atom": 112}, {"atoms": "Hf6–O8", "group": "OH₂", "length_ang": 2.246, "bond_order": 0.39, "charge": -0.72, "hydrogen_bonds_accepted": 0, "angle_from_the_leaving_atom": 76}, {"atoms": "Hf6–O9", "group": "OH", "length_ang": 2.011, "bond_order": 0.86, "charge": -0.86, "hydrogen_bonds_accepted": 0, "angle_from_the_leaving_atom": 130}, {"atoms": "Hf6–O11", "group": "OH(O)", "length_ang": 3.119, "bond_order": 0.08, "charge": -0.45, "hydrogen_bonds_accepted": 0, "angle_from_the_leaving_atom": 71}, {"atoms": "Hf6–O12", "group": "OH", "length_ang": 2.02, "bond_order": 0.8, "charge": -0.82, "hydrogen_bonds_accepted": 1, "angle_from_the_leaving_atom": 97}]}, {"point": "intermediate 1", "what": "an intermediate with the bond whole, and a new group other than water on the metal", "molecules": "Hf₂H₁₅NO₁₁", "free_energy_at_25_C_kJ_per_mol": {"ωB97M-V": -167.6, "PBE0-D3(BJ)": -139.7, "r²SCAN-D4": -164.6, "LC-ωPBE-D3(BJ)": -169.3, "ωB97M-V in C-PCM": -208.3}, "energy_without_thermal_terms_by_ωB97M-V_kJ_per_mol": -242.1, "centre": "Hf6", "centre's_charge": 1.7, "centre's_neighbours": [{"atoms": "Hf6–N5", "group": "NH₂(Hf), which leaves", "length_ang": 2.341, "bond_order": 0.4, "charge": -0.97, "hydrogen_bonds_accepted": 0}, {"atoms": "Hf6–O7", "group": "OH", "length_ang": 2.034, "bond_order": 0.81, "charge": -0.88, "hydrogen_bonds_accepted": 0, "angle_from_the_leaving_atom": 170}, {"atoms": "Hf6–O8", "group": "OH", "length_ang": 2.093, "bond_order": 0.63, "charge": -0.85, "hydrogen_bonds_accepted": 1, "angle_from_the_leaving_atom": 80}, {"atoms": "Hf6–O9", "group": "OH", "length_ang": 2.006, "bond_order": 0.85, "charge": -0.87, "hydrogen_bonds_accepted": 0, "angle_from_the_leaving_atom": 93}, {"atoms": "Hf6–O11", "group": "OH(O)", "length_ang": 2.392, "bond_order": 0.27, "charge": -0.4, "hydrogen_bonds_accepted": 0, "angle_from_the_leaving_atom": 88}, {"atoms": "Hf6–O12", "group": "OH", "length_ang": 2.085, "bond_order": 0.65, "charge": -0.88, "hydrogen_bonds_accepted": 1, "angle_from_the_leaving_atom": 85}]}, {"point": "saddle 2", "what": "Between the two ends of its descents, H23 moves from O11 to O3.", "unstable_mode_per_cm": "370i", "that_mode_mostly_changes": ["O3–H23", "O11–H23"], "free_energy_at_25_C_kJ_per_mol": {"ωB97M-V": -168.1, "PBE0-D3(BJ)": -138.0, "r²SCAN-D4": -165.5, "LC-ωPBE-D3(BJ)": -169.9, "ωB97M-V in C-PCM": -202.9}, "energy_without_thermal_terms_by_ωB97M-V_kJ_per_mol": -234.8, "note": "By ωB97M-V, with the thermal terms, it lies under a neighbouring minimum, and so is no barrier from that side.", "centre": "Hf6", "centre's_charge": 1.7, "centre's_neighbours": [{"atoms": "Hf6–N5", "group": "NH₂(Hf), which leaves", "length_ang": 2.299, "bond_order": 0.45, "charge": -1.0, "hydrogen_bonds_accepted": 0}, {"atoms": "Hf6–O7", "group": "OH", "length_ang": 2.032, "bond_order": 0.8, "charge": -0.89, "hydrogen_bonds_accepted": 0, "angle_from_the_leaving_atom": 157}, {"atoms": "Hf6–O9", "group": "OH", "length_ang": 2.005, "bond_order": 0.86, "charge": -0.86, "hydrogen_bonds_accepted": 0, "angle_from_the_leaving_atom": 95}, {"atoms": "Hf6–O11", "group": "OH(O)", "length_ang": 2.304, "bond_order": 0.33, "charge": -0.44, "hydrogen_bonds_accepted": 0, "angle_from_the_leaving_atom": 82}, {"atoms": "Hf6–O12", "group": "OH", "length_ang": 2.009, "bond_order": 0.85, "charge": -0.87, "hydrogen_bonds_accepted": 0, "angle_from_the_leaving_atom": 93}, {"atoms": "Hf6–O14", "group": "OH₂", "length_ang": 2.287, "bond_order": 0.34, "charge": -0.72, "hydrogen_bonds_accepted": 0, "angle_from_the_leaving_atom": 77}], "other_changing_bonds": [{"atoms": "O3–H23", "length_ang": 1.27, "bond_order": 0.36}, {"atoms": "O11–H23", "length_ang": 1.151, "bond_order": 0.47}], "other_imaginary_modes_counted_as_real_per_cm": ["32i"]}, {"point": "intermediate 2", "what": "an intermediate with the bond whole, and a new group other than water on the metal", "molecules": "Hf₂H₁₅NO₁₁", "free_energy_at_25_C_kJ_per_mol": {"ωB97M-V": -189.9, "PBE0-D3(BJ)": -157.1, "r²SCAN-D4": -189.4, "LC-ωPBE-D3(BJ)": -188.3, "ωB97M-V in C-PCM": -232.8}, "energy_without_thermal_terms_by_ωB97M-V_kJ_per_mol": -261.3, "centre": "Hf6", "centre's_charge": 1.67, "centre's_neighbours": [{"atoms": "Hf6–N5", "group": "NH₂(Hf), which leaves", "length_ang": 2.276, "bond_order": 0.47, "charge": -1.0, "hydrogen_bonds_accepted": 0}, {"atoms": "Hf6–O7", "group": "OH₂", "length_ang": 2.332, "bond_order": 0.31, "charge": -0.69, "hydrogen_bonds_accepted": 0, "angle_from_the_leaving_atom": 83}, {"atoms": "Hf6–O8", "group": "OH", "length_ang": 2.044, "bond_order": 0.77, "charge": -0.9, "hydrogen_bonds_accepted": 0, "angle_from_the_leaving_atom": 97}, {"atoms": "Hf6–O9", "group": "OH", "length_ang": 2.035, "bond_order": 0.8, "charge": -0.88, "hydrogen_bonds_accepted": 0, "angle_from_the_leaving_atom": 160}, {"atoms": "Hf6–O10", "group": "O(O)", "length_ang": 2.075, "bond_order": 0.62, "charge": -0.53, "hydrogen_bonds_accepted": 0, "angle_from_the_leaving_atom": 92}, {"atoms": "Hf6–O11", "group": "OH(O)", "length_ang": 2.213, "bond_order": 0.37, "charge": -0.43, "hydrogen_bonds_accepted": 0, "angle_from_the_leaving_atom": 88}, {"atoms": "Hf6–O13", "group": "OH₂", "length_ang": 2.299, "bond_order": 0.33, "charge": -0.72, "hydrogen_bonds_accepted": 0, "angle_from_the_leaving_atom": 78}]}, {"point": "saddle 3", "what": "Between the two ends of its descents, Hf6–O11 goes from 2.21 to 2.11 Å and H22 moves from O11 to O1.", "unstable_mode_per_cm": "441i", "that_mode_mostly_changes": ["O1–H22", "O11–H22"], "free_energy_at_25_C_kJ_per_mol": {"ωB97M-V": -194.8, "PBE0-D3(BJ)": -163.9, "r²SCAN-D4": -197.3, "LC-ωPBE-D3(BJ)": -194.4, "ωB97M-V in C-PCM": -235.5}, "energy_without_thermal_terms_by_ωB97M-V_kJ_per_mol": -258.8, "note": "By ωB97M-V, with the thermal terms, it lies under a neighbouring minimum, and so is no barrier from that side.", "centre": "Hf6", "centre's_charge": 1.66, "centre's_neighbours": [{"atoms": "Hf6–N5", "group": "NH₂(Hf), which leaves", "length_ang": 2.285, "bond_order": 0.46, "charge": -1.0, "hydrogen_bonds_accepted": 0}, {"atoms": "Hf6–O7", "group": "OH₂", "length_ang": 2.344, "bond_order": 0.3, "charge": -0.69, "hydrogen_bonds_accepted": 0, "angle_from_the_leaving_atom": 82}, {"atoms": "Hf6–O8", "group": "OH", "length_ang": 2.05, "bond_order": 0.76, "charge": -0.91, "hydrogen_bonds_accepted": 0, "angle_from_the_leaving_atom": 96}, {"atoms": "Hf6–O9", "group": "OH", "length_ang": 2.039, "bond_order": 0.79, "charge": -0.89, "hydrogen_bonds_accepted": 0, "angle_from_the_leaving_atom": 161}, {"atoms": "Hf6–O10", "group": "O(O)", "length_ang": 2.069, "bond_order": 0.64, "charge": -0.55, "hydrogen_bonds_accepted": 0, "angle_from_the_leaving_atom": 93}, {"atoms": "Hf6–O11", "group": "OH(O)", "length_ang": 2.175, "bond_order": 0.42, "charge": -0.47, "hydrogen_bonds_accepted": 0, "angle_from_the_leaving_atom": 88}, {"atoms": "Hf6–O13", "group": "OH₂", "length_ang": 2.307, "bond_order": 0.33, "charge": -0.73, "hydrogen_bonds_accepted": 0, "angle_from_the_leaving_atom": 79}], "other_changing_bonds": [{"atoms": "O1–H22", "length_ang": 1.229, "bond_order": 0.39}, {"atoms": "O11–H22", "length_ang": 1.178, "bond_order": 0.44}]}, {"point": "intermediate 3", "what": "an intermediate with the bond whole, and a new group other than water on the metal", "molecules": "Hf₂H₁₅NO₁₁", "free_energy_at_25_C_kJ_per_mol": {"ωB97M-V": -189.5, "PBE0-D3(BJ)": -158.5, "r²SCAN-D4": -190.6, "LC-ωPBE-D3(BJ)": -187.7, "ωB97M-V in C-PCM": -224.6}, "energy_without_thermal_terms_by_ωB97M-V_kJ_per_mol": -262.4, "centre": "Hf6", "centre's_charge": 1.67, "centre's_neighbours": [{"atoms": "Hf6–N5", "group": "NH₂(Hf), which leaves", "length_ang": 2.28, "bond_order": 0.46, "charge": -0.99, "hydrogen_bonds_accepted": 0}, {"atoms": "Hf6–O7", "group": "OH", "length_ang": 2.037, "bond_order": 0.79, "charge": -0.89, "hydrogen_bonds_accepted": 0, "angle_from_the_leaving_atom": 159}, {"atoms": "Hf6–O8", "group": "OH₂", "length_ang": 2.349, "bond_order": 0.29, "charge": -0.69, "hydrogen_bonds_accepted": 0, "angle_from_the_leaving_atom": 80}, {"atoms": "Hf6–O9", "group": "OH", "length_ang": 2.107, "bond_order": 0.6, "charge": -0.86, "hydrogen_bonds_accepted": 1, "angle_from_the_leaving_atom": 91}, {"atoms": "Hf6–O10", "group": "O(O)", "length_ang": 2.081, "bond_order": 0.58, "charge": -0.52, "hydrogen_bonds_accepted": 1, "angle_from_the_leaving_atom": 97}, {"atoms": "Hf6–O11", "group": "O(O)", "length_ang": 2.061, "bond_order": 0.65, "charge": -0.57, "hydrogen_bonds_accepted": 0, "angle_from_the_leaving_atom": 91}, {"atoms": "Hf6–O13", "group": "OH₂", "length_ang": 2.363, "bond_order": 0.28, "charge": -0.7, "hydrogen_bonds_accepted": 0, "angle_from_the_leaving_atom": 79}], "imaginary_modes_counted_as_real_per_cm": ["39i"]}, {"point": "saddle 4", "what": "Between the two ends of its descents, Hf6–N5 breaks.", "unstable_mode_per_cm": "62i", "that_mode_mostly_changes": ["N5–Hf6"], "free_energy_at_25_C_kJ_per_mol": {"ωB97M-V": -121.3, "PBE0-D3(BJ)": -95.2, "r²SCAN-D4": -128.3, "LC-ωPBE-D3(BJ)": -117.0, "ωB97M-V in C-PCM": -153.5}, "energy_without_thermal_terms_by_ωB97M-V_kJ_per_mol": -192.1, "centre": "Hf6", "centre's_charge": 1.73, "centre's_neighbours": [{"atoms": "Hf6–N5", "group": "NH₂(Hf), which leaves", "length_ang": 3.45, "bond_order": 0.06, "charge": -0.97, "hydrogen_bonds_accepted": 0}, {"atoms": "Hf6–O7", "group": "OH₂", "length_ang": 2.311, "bond_order": 0.32, "charge": -0.68, "hydrogen_bonds_accepted": 0, "angle_from_the_leaving_atom": 106}, {"atoms": "Hf6–O8", "group": "OH₂", "length_ang": 2.2, "bond_order": 0.43, "charge": -0.72, "hydrogen_bonds_accepted": 0, "angle_from_the_leaving_atom": 78}, {"atoms": "Hf6–O9", "group": "OH", "length_ang": 2.038, "bond_order": 0.75, "charge": -0.91, "hydrogen_bonds_accepted": 0, "angle_from_the_leaving_atom": 67}, {"atoms": "Hf6–O10", "group": "O(O)", "length_ang": 2.054, "bond_order": 0.65, "charge": -0.57, "hydrogen_bonds_accepted": 0, "angle_from_the_leaving_atom": 75}, {"atoms": "Hf6–O11", "group": "O(O)", "length_ang": 2.086, "bond_order": 0.57, "charge": -0.52, "hydrogen_bonds_accepted": 1, "angle_from_the_leaving_atom": 71}, {"atoms": "Hf6–O13", "group": "OH", "length_ang": 2.008, "bond_order": 0.85, "charge": -0.87, "hydrogen_bonds_accepted": 0, "angle_from_the_leaving_atom": 167}]}, {"point": "the products' complex", "molecules": "HfH₉NO₅ + HfH₆O₆", "free_energy_at_25_C_kJ_per_mol": {"ωB97M-V": -237.4, "PBE0-D3(BJ)": -213.1, "r²SCAN-D4": -243.1, "LC-ωPBE-D3(BJ)": -239.5, "ωB97M-V in C-PCM": -281.1}, "energy_without_thermal_terms_by_ωB97M-V_kJ_per_mol": -302.7, "centre": "Hf6", "centre's_charge": 1.76, "centre's_neighbours": [{"atoms": "Hf6–N5", "group": "NH₃(Hf), which leaves", "length_ang": 6.245, "bond_order": 0, "charge": -0.8, "hydrogen_bonds_accepted": 0}, {"atoms": "Hf6–O7", "group": "OH", "length_ang": 2.02, "bond_order": 0.82, "charge": -0.89, "hydrogen_bonds_accepted": 0}, {"atoms": "Hf6–O8", "group": "OH", "length_ang": 2.072, "bond_order": 0.65, "charge": -0.87, "hydrogen_bonds_accepted": 1}, {"atoms": "Hf6–O9", "group": "OH", "length_ang": 2.006, "bond_order": 0.85, "charge": -0.87, "hydrogen_bonds_accepted": 0}, {"atoms": "Hf6–O10", "group": "O(O)", "length_ang": 2.081, "bond_order": 0.6, "charge": -0.55, "hydrogen_bonds_accepted": 0}, {"atoms": "Hf6–O11", "group": "OH(O)", "length_ang": 2.238, "bond_order": 0.33, "charge": -0.43, "hydrogen_bonds_accepted": 0}, {"atoms": "Hf6–O12", "group": "OH₂", "length_ang": 2.281, "bond_order": 0.34, "charge": -0.73, "hydrogen_bonds_accepted": 0}]}], "barrier": {"at_25_C_kJ_per_mol": {"ωB97M-V": 68.6, "PBE0-D3(BJ)": 63.4, "r²SCAN-D4": 62.3, "LC-ωPBE-D3(BJ)": 71.4, "ωB97M-V in C-PCM": 79.2}, "range_over_the_methods_kJ_per_mol": 16.9, "that_range_as_percent_of_ωB97M-V's_barrier": 25, "by_ωB97M-V_it_runs": "from intermediate 2 to saddle 4", "its_parts_by_ωB97M-V_kJ_per_mol": {"energy_in_a_vacuum": 85.9, "the_continuum": -16.7, "zero_point_energy": -0.2, "thermal_enthalpy": -0.7, "minus_T_times_entropy": 0.3}, "the_same_rise_by_the_structures'_B3LYP-D4_kJ_per_mol": 57.0}, "rates": [{"celsius": 25, "barrier_by_ωB97M-V_kJ_per_mol": 68.6, "log10_of_the_rate_per_second_with_1_mol_per_L_of_etchant": {"ωB97M-V": 0.8, "PBE0-D3(BJ)": 1.7, "r²SCAN-D4": 1.9, "LC-ωPBE-D3(BJ)": 0.3, "ωB97M-V in C-PCM": -1.1}}, {"celsius": 80, "barrier_by_ωB97M-V_kJ_per_mol": 68.9, "log10_of_the_rate_per_second_with_1_mol_per_L_of_etchant": {"ωB97M-V": 2.7, "PBE0-D3(BJ)": 3.4, "r²SCAN-D4": 3.6, "LC-ωPBE-D3(BJ)": 2.3, "ωB97M-V in C-PCM": 1.1}}], "net_reaction": {"about": "That bond's reaction with the neutral reagent, between separate molecules in the continuum with no explicit water, each at 1 mol/L but for water, which is pure. Against eight measured equilibria, ωB97M-V's net reactions are 28 kJ/mol (109%) too favourable for the four in which HF replaces a borate's OH, and 6 (47%) off on average for the rest.", "smiles": "OO + [OH][Hf]([OH])([OH])[NH][Hf]([OH])([OH])[OH] >> O[O][Hf]([OH])([OH])[OH] + [NH2][Hf]([OH])([OH])[OH]", "free_energy_at_25_C_kJ_per_mol": {"ωB97M-V": -66.5, "PBE0-D3(BJ)": -58.6, "r²SCAN-D4": -69.7, "LC-ωPBE-D3(BJ)": -63.9, "CCSD(T)": -66.3, "ωB97M-V in C-PCM": -71.5}, "energy_without_thermal_terms_by_ωB97M-V_kJ_per_mol": -53.6}, "other_saddles_or_held_points": {"about": "These are the structures' own B3LYP-D4 energies, with no thermal terms, above the reactants' complex. None is on the paths above.", "list": [{"between": ["the reactants' complex", "intermediate 2"], "is_a_saddle": true, "energy_kJ_per_mol": 48.5, "changing_bonds_ang": ["O–H 1.52", "Hf–O 3.24", "O–H 1.03"]}, {"between": ["the products' complex", "intermediate 2"], "is_a_saddle": false, "energy_kJ_per_mol": 53.2, "changing_bonds_ang": ["N–Hf 3.84"]}, {"between": ["the products' complex", "intermediate 1"], "is_a_saddle": true, "energy_kJ_per_mol": 65.4, "changing_bonds_ang": ["N–Hf 3.43"]}]}, "starts_in_the_search": 8256, "series": ["M(OH)₃–NHM(OH)₃, in which what changes is the element M", "Hf(OH)₃–NHHf(OH)₃ with each etchant"], "structures_ang": {"the separate cluster": ["O 2.232 0.226 0.651", "Hf 1.220 0.560 -1.059", "O 1.689 -0.784 -2.447", "O 1.539 2.410 -1.740", "N -0.755 0.407 -0.520", "Hf -1.513 -0.475 1.179", "O 0.118 -0.719 2.287", "O -2.917 0.690 1.996", "O -2.389 -2.227 0.737", "H 3.111 -0.177 0.692", "H 1.105 -1.421 -2.881", "H 1.781 2.649 -2.646", "H -1.417 0.943 -1.093", "H 0.967 -0.441 1.878", "H -2.789 1.306 2.732", "H -1.982 -2.946 0.234"], "the reactants' complex": ["O -1.891 1.908 1.021", "Hf 0.171 1.947 0.832", "O 2.251 1.687 0.697", "O 0.375 3.294 2.315", "N 0.164 -0.238 1.200", "Hf 0.571 -1.767 -0.508", "O 1.610 -2.994 0.686", "O 1.093 -2.620 -2.256", "O -0.551 -0.210 -1.791", "O -3.338 -0.900 0.212", "O -2.998 0.216 -0.640", "O -1.297 -2.530 -0.193", "O 0.090 2.348 -1.152", "O 2.339 -0.406 -0.760", "H -2.373 1.899 1.860", "H -0.213 0.723 -1.763", "H 1.228 3.691 2.541", "H -0.733 -0.525 1.605", "H 1.300 -3.491 1.455", "H 0.974 -2.264 -3.146", "H -1.492 -0.125 -1.490", "H 0.867 -0.465 1.911", "H -2.611 0.887 0.015", "H -1.623 -3.278 -0.715", "H -2.564 -1.528 0.074", "H 0.747 2.878 -1.625", "H 2.409 0.455 -0.202", "H 2.665 -0.215 -1.653", "H 2.828 1.624 1.470"], "saddle 1": ["O 1.193 2.976 1.698", "Hf 1.079 0.982 1.450", "O -0.780 0.656 2.340", "O 2.273 0.504 3.015", "N -0.314 1.151 -0.444", "Hf -0.765 -0.544 -1.772", "O -0.265 -2.305 -0.922", "O 1.420 -0.147 -2.108", "O -0.742 -0.656 -3.779", "O -3.483 -0.312 0.737", "O -2.225 -0.992 0.947", "O -2.769 -0.296 -1.788", "O 2.520 0.886 -0.083", "O 1.065 -1.366 1.229", "H 0.617 3.488 2.281", "H 1.964 -0.764 -2.618", "H 2.487 -0.385 3.327", "H 0.113 1.907 -0.990", "H -3.429 -0.186 -0.253", "H 1.976 0.231 -1.320", "H 0.055 -0.513 -4.308", "H -1.194 1.542 -0.091", "H -0.790 0.395 3.272", "H -3.322 -0.008 -2.527", "H -0.936 -2.940 -0.628", "H 3.405 0.565 0.141", "H -1.699 -0.336 1.513", "H 0.583 -1.789 0.465", "H 1.959 -1.742 1.215"], "intermediate 1": ["O -0.763 -1.112 2.726", "Hf 0.183 -1.536 1.009", "O 1.196 -1.751 -1.027", "O 1.799 -2.419 1.807", "N 0.957 0.523 0.782", "Hf 0.360 2.114 -0.829", "O -0.411 3.268 -2.316", "O 1.003 0.557 -2.072", "O 2.068 3.141 -0.605", "O -2.786 1.564 -0.272", "O -1.731 0.976 -1.063", "O -0.812 2.948 0.680", "O -1.511 -1.375 -0.183", "O -0.426 -3.761 0.749", "H -1.631 -0.692 2.803", "H 2.132 -2.001 -0.997", "H 2.268 -3.245 1.637", "H 1.966 0.430 0.615", "H -1.248 3.099 -2.769", "H 0.865 0.626 -3.027", "H 2.203 3.924 -0.054", "H 0.888 1.001 1.685", "H -1.677 -0.002 -0.715", "H -0.628 2.822 1.621", "H -2.232 2.192 0.287", "H -1.749 -2.008 -0.875", "H 1.146 -0.861 -1.544", "H -0.073 -4.428 1.359", "H -1.355 -3.994 0.587"], "saddle 2": ["O 0.044 -1.009 1.854", "Hf 0.806 0.860 1.411", "O 2.100 0.123 -0.182", "O 2.473 0.961 2.558", "N -0.555 1.002 -0.407", "Hf -1.268 -0.710 -1.767", "O -1.764 -2.612 -2.284", "O 1.446 2.968 0.640", "O -2.991 0.178 -2.282", "O 0.785 -2.671 -0.173", "O 0.761 -1.623 -1.167", "O -0.195 -0.035 -3.327", "O -0.442 1.833 2.664", "O -2.034 -1.317 0.301", "H 0.013 -1.350 2.759", "H 0.750 3.611 0.426", "H 3.387 0.828 2.274", "H -0.140 1.660 -1.074", "H -1.402 -3.410 -1.877", "H 2.077 3.440 1.209", "H -3.906 -0.067 -2.096", "H -1.411 1.468 -0.086", "H 1.479 -0.824 -0.756", "H -2.390 -2.218 0.348", "H 0.533 -2.181 0.657", "H -0.520 2.768 2.890", "H 2.997 -0.149 0.056", "H 0.703 -0.283 -3.584", "H -1.334 -1.243 1.019"], "intermediate 2": ["O -1.286 1.146 1.455", "Hf -1.699 0.998 -0.619", "O -2.007 -1.021 -0.846", "O -3.637 1.484 -0.213", "N 0.526 0.395 -0.669", "Hf 1.745 -0.977 0.677", "O 2.347 -1.965 -1.347", "O 3.584 -0.190 0.257", "O 2.343 -2.646 1.677", "O 1.689 0.388 2.238", "O 0.428 -0.372 2.350", "O -1.756 1.520 -2.576", "O -0.004 -2.346 0.083", "O -0.946 3.198 -0.460", "H -1.903 1.552 2.077", "H -2.891 -1.412 -0.814", "H -4.051 1.441 0.660", "H 0.666 0.058 -1.628", "H 1.983 -2.845 -1.533", "H 3.297 -2.009 -1.547", "H 1.847 -3.464 1.808", "H -0.332 0.311 2.021", "H -1.224 3.855 -1.118", "H 3.930 0.512 0.825", "H -1.599 2.367 -3.012", "H -0.847 -1.898 -0.262", "H -0.274 -2.996 0.750", "H -0.974 3.639 0.405", "H 1.046 1.280 -0.641"], "saddle 3": ["O -1.246 1.130 1.454", "Hf -1.688 0.988 -0.654", "O -2.007 -1.024 -0.869", "O -3.592 1.507 -0.163", "N 0.531 0.409 -0.664", "Hf 1.731 -0.971 0.705", "O 2.323 -1.953 -1.339", "O 3.569 -0.175 0.271", "O 2.366 -2.654 1.668", "O 1.684 0.382 2.269", "O 0.413 -0.375 2.328", "O -1.772 1.499 -2.605", "O -0.016 -2.354 0.107", "O -0.921 3.183 -0.485", "H -1.920 1.408 2.089", "H -2.890 -1.416 -0.841", "H -3.978 1.518 0.722", "H 0.695 0.081 -1.622", "H 1.972 -2.841 -1.514", "H 3.273 -1.989 -1.536", "H 1.884 -3.486 1.757", "H -0.414 0.376 1.954", "H -1.235 3.844 -1.122", "H 3.902 0.545 0.824", "H -1.624 2.346 -3.044", "H -0.849 -1.907 -0.256", "H -0.302 -2.974 0.794", "H -0.938 3.608 0.388", "H 1.049 1.294 -0.615"], "intermediate 3": ["O -3.572 0.459 0.319", "Hf -1.802 1.362 0.640", "O -2.024 1.366 2.644", "O -1.258 1.160 -1.561", "N -0.588 -0.576 0.597", "Hf 1.522 -0.922 -0.194", "O 3.160 -1.929 -0.866", "O 1.265 -2.832 1.149", "O 1.068 0.158 -1.944", "O 2.346 0.876 0.453", "O 2.336 -0.151 1.536", "O -2.336 3.261 0.147", "O 0.302 -2.455 -1.516", "O 0.258 2.294 0.905", "H -4.061 0.397 -0.512", "H -1.409 1.745 3.286", "H -1.383 1.945 -2.113", "H -0.600 -0.882 1.576", "H -0.332 0.772 -1.781", "H 3.182 -2.745 -1.383", "H 1.624 0.935 -2.098", "H 0.893 -2.721 2.040", "H 0.386 3.215 0.634", "H 2.092 -3.326 1.270", "H -1.845 3.888 -0.400", "H 0.309 -3.380 -1.223", "H 0.542 -2.471 -2.457", "H 1.134 1.794 0.733", "H -1.208 -1.238 0.120"], "saddle 4": ["O -1.593 0.624 1.477", "Hf -1.691 1.247 -0.712", "O -1.677 -0.854 -0.949", "O -4.016 0.727 -0.642", "N 0.359 1.565 -0.477", "Hf 2.032 -1.265 0.571", "O 4.088 -0.558 1.354", "O 0.473 -2.104 -0.736", "O 2.857 -0.406 -1.083", "O 1.546 -0.250 2.289", "O 0.359 -0.993 1.787", "O -1.691 1.688 -2.635", "O 2.704 -3.123 0.927", "O -2.463 2.995 0.026", "H -1.522 1.342 2.123", "H -2.377 -1.413 -0.586", "H -4.354 -0.173 -0.509", "H 0.991 1.868 -1.217", "H 4.859 -0.736 0.791", "H -0.441 -1.583 -0.835", "H 2.284 -0.035 -1.768", "H -0.808 -0.015 1.647", "H -3.227 3.069 0.612", "H 0.751 -2.376 -1.624", "H -1.610 1.919 -3.563", "H 3.603 -3.301 1.239", "H -4.626 1.318 -0.172", "H 4.340 -0.834 2.251", "H 0.849 1.656 0.414"], "the products' complex": ["O -2.010 0.120 -0.890", "Hf -0.973 1.828 -0.363", "O -0.392 0.903 1.442", "O 0.930 0.802 -1.139", "N 0.678 3.443 0.233", "Hf 0.844 -2.797 0.405", "O 0.021 -4.641 0.454", "O 0.928 -1.775 -1.395", "O 2.735 -3.461 0.324", "O 0.772 -2.041 2.343", "O 1.307 -0.922 1.536", "O -1.317 -2.088 0.230", "O -2.400 2.931 0.547", "O -1.066 2.802 -2.102", "H -2.261 -0.042 -1.811", "H -0.366 1.411 2.265", "H 0.937 -0.211 -1.257", "H 0.908 3.428 1.230", "H -0.929 -4.820 0.468", "H 1.590 -2.059 -2.042", "H 3.149 -4.207 0.778", "H 0.375 4.396 0.016", "H -0.686 3.331 -2.811", "H 0.559 -0.173 1.527", "H 1.283 1.175 -1.961", "H -2.696 2.777 1.454", "H -1.889 -2.198 1.004", "H 1.560 3.299 -0.268", "H -1.591 -1.211 -0.217"]}, "run_times": ["search by a learned potential (OrbMol-v2) plus a model of solvation (29 atoms): 753 s on 32 vCPUs (Intel Xeon).", "convergence of saddles, with the descents to their ends, by B3LYP-D4 in C-PCM water, in PySCF, 13 runs (29 atoms): 712 to 1,870 s each on 16 vCPUs (AMD EPYC, Intel Xeon).", "relaxation of the lowest candidates by B3LYP-D4 in C-PCM water, in PySCF, 9 runs (29 atoms): 142 to 1,193 s each on 16 vCPUs (AMD EPYC, Intel Xeon).", "search by a learned potential (OrbMol-v2) plus a model of solvation, 7 runs (10 to 29 atoms): 53 to 2,334 s each on 16 vCPUs (AMD EPYC).", "vibrations by B3LYP-D4 in C-PCM water, in PySCF, 10 runs (29 atoms): 970 to 1,761 s each on 32 vCPUs (AMD EPYC, Intel Xeon).", "def2-TZVPD single points in PySCF, in four functionals in SMD water, and in ωB97M-V also in C-PCM and a vacuum, 18 runs (29 atoms): 871 to 1,681 s each on 8 vCPUs (AMD EPYC, Intel Xeon).", "relaxation of the lowest candidates by B3LYP-D4 in C-PCM water, in PySCF (16 atoms): 346 s on 8 vCPUs (AMD EPYC).", "vibrations by B3LYP-D4 in C-PCM water, in PySCF (16 atoms): 328 s on 16 vCPUs (AMD EPYC).", "relaxation of the lowest candidates by B3LYP-D4 in C-PCM water, in PySCF, 5 runs (4 to 13 atoms): 19 to 279 s each on 4 vCPUs (AMD EPYC).", "vibrations by B3LYP-D4 in C-PCM water, in PySCF, 5 runs (4 to 13 atoms): 13 to 259 s each on 4 vCPUs (AMD EPYC, Intel Xeon).", "search by a learned potential (OrbMol-v2) plus a model of solvation, 3 runs (4 to 10 atoms): 60 to 349 s each on 4 vCPUs (AMD EPYC).", "def2-TZVPD single points in PySCF, in four functionals in SMD water, and in ωB97M-V also in C-PCM and a vacuum, 6 runs (4 to 16 atoms): 22 to 563 s each on 4 vCPUs (AMD EPYC, Intel Xeon)."]}